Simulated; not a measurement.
{"formula": "Ti7WN8", "space_group": "Fm-3m", "property": "relaxed structure and formation energy", "method": {"name": "r²SCAN", "program": "dft", "known_error": "On compounds other than oxides and halides in our tests, it missed measured formation enthalpies by 0.06 eV per atom and volumes by 1.6% on average. Its competing phases and elements may have used one too. Put on one zero, their energies agreed within 0.13 meV per atom in nine of ten, but about one magnetic run in fifty ended in another state."}, "notes": ["A learned potential took the relaxation's first steps, and DFT finished it. No distortion of lower symmetry was looked for, except any that an order of spins or orbitals brings, so the crystal may be unstable against one.", "The values with spin–orbit coupling rest on a further run, with no atom moved. All the others leave it out.", "The hull is built from a list of measured and predicted phases of these elements, in the same method. Most of those were relaxed by a learned potential and then loosely by DFT, which in a few left the potential's cell as it was.", "In our tests the cohesive energies of 22 transition metals missed by 0.4 eV per atom on average, and a compound carries its elements' errors in proportion.", "The states at the Fermi level are averaged over about 0.1 eV.", "A label such as Ti1 counts that element's sites, in the structure's order.", "The formation energy is relative to ω-Ti (lower in r²SCAN than its usual form), bcc W and N₂ molecules.", "Our list of phases has no other structure of this formula, so none was compared."], "values": {"formation_energy_eV_per_atom": -1.707, "energy_above_hull_meV_per_atom": 53, "cohesive_energy_eV_per_atom": 6.65, "band_gap_eV": 0.0, "states_at_fermi_level_per_eV_per_atom": 0.41, "unenhanced_sommerfeld_coefficient_mJ_per_K2_per_mol_of_atoms": 0.97, "density_g_per_cm3": 6.86, "volume_Å3_per_atom": 9.54, "magnetic_order": "none", "formation_energy_with_spin_orbit_eV_per_atom": -1.703, "band_gap_with_spin_orbit_eV": 0.0, "states_at_fermi_level_with_spin_orbit_per_eV_per_atom": 0.41, "dimensions_of_bonding": 3, "is_polar": false, "nearest_neighbours_Å": {"Ti–N": 2.1, "W–N": 2.15}, "neighbours": {"Ti1": "6 N at 2.10 Å and 12 Ti at 3.00 Å [TiN₆ octahedron]", "Ti2": "6 N at 2.12 Å, 10 Ti at 3.00 Å and 2 W at 3.00 Å [TiN₆ octahedron]", "W": "6 N at 2.15 Å and 12 Ti at 3.00 Å [WN₆ octahedron]", "N1": "6 Ti at 2.12 Å", "N2": "5 Ti (1 at 2.10 and 4 at 2.12 Å) and 1 W at 2.15 Å"}, "lowest_mixture_of_other_formulas": [{"formula": "TiN", "space_group": "Fm-3m", "share_of_atoms": 0.875, "formation_energy_eV_per_atom": -1.943, "structure_is_from": "the Materials Project"}, {"formula": "WN", "space_group": "Pm-3m", "share_of_atoms": 0.125, "formation_energy_eV_per_atom": -0.481, "structure_is_from": "OQMD"}], "energy_above_that_mixture_meV_per_atom": 53}, "structure": {"cell": {"a": 8.484}, "sites": [["Ti", "4a", 0, 0, 0], ["Ti", "24d", 0, 0.25, 0.25], ["W", "4b", 0.5, 0.5, 0.5], ["N", "8c", 0.25, 0.25, 0.25], ["N", "24e", 0.247, 0, 0]], "relaxed_in": "r²SCAN", "before_relaxation": {"source": "an ordered model of a disordered alloy, made by putting other elements into a structure from the Materials Project or the Crystallography Open Database and relaxing it with the learned potential PET-OMat", "space_group": "Fm-3m", "cell": {"a": 8.525}, "sites": [["Ti", "4a", 0, 0, 0], ["Ti", "24d", 0, 0.25, 0.25], ["W", "4b", 0.5, 0.5, 0.5], ["N", "8c", 0.25, 0.25, 0.25], ["N", "24e", 0.2474, 0, 0]]}}, "notes_on_the_results": {"notes": ["No lower state came from starting with parallel spins. The first, coarse run had moments, which died in the relaxation."]}, "run_times": {"relaxation_and_ground_state": ["The learned potential PET-MAD, first guess at the structure, which DFT may not use (16 atoms): 15 s on 4 vCPUs (Intel Xeon).", "r²SCAN single point, 5 runs (16 atoms): from 5 s (4×4×4 k-mesh, spin-polarised) to 17 s (11×11×11 k-mesh) on 4 vCPUs (AMD EPYC), summing to 51 s.", "r²SCAN relaxation, 2 runs (16 atoms, 6×6×6 k-mesh, spin-polarised, 4 steps): 7 to 8 s each on 16 vCPUs (AMD EPYC).", "r²SCAN single point with band energies (16 atoms, 7×7×7 k-mesh, bands at 68 k-points): 15 s on 4 vCPUs (AMD EPYC).", "r²SCAN single point with density of states (16 atoms, 5×5×5 k-mesh, 10×10×10 k-mesh for the density of states): 11 s on 4 vCPUs (AMD EPYC).", "r²SCAN+SOC single point with density of states (16 atoms, 5×5×5 k-mesh, 10×10×10 k-mesh for the density of states): 10 s on 16 vCPUs (Intel Xeon).", "Together these used 13 vCPU-minutes."]}}